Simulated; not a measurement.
{"formula": "Zn2SnSiAs4", "space_group": "I-4", "property": "effective masses", "method": {"name": "r²SCAN without spin–orbit coupling or phonons, as the bare bands' conductivity masses, averaged over each edge's carriers at 300 K", "program": "The DFT code and BoltzTraP2 26.3.1", "known_error": "In our tests against HSE06 with spin–orbit coupling, r²SCAN's mean masses were 8% off for the electrons of 12 semiconductors and 13% off for the holes of nine, which were mostly too light."}, "notes": ["A carrier's mass is the harmonic mean over directions.", "The distance to the next band is the least at one k-point, among the states within 0.1 eV of the edge.", "Spin–orbit coupling on its heavy atoms can change the masses markedly.", "Spin–orbit coupling splits a degenerate valence top, and can make the holes' density-of-states mass lighter."], "values": {"electron_mass_mₑ": 0.08, "electron_masses_by_direction_mₑ": {"in the ab plane": 0.073, "along c": 0.099}, "electron_density_of_states_mass_mₑ": 0.074, "effective_density_of_conduction_states_at_300_K_per_cm3": 5.1e+17, "conduction_bottom_at": "Γ", "distance_to_the_next_conduction_band_eV": 0.57, "hole_mass_mₑ": 0.4, "hole_masses_by_direction_mₑ": {"in the ab plane": 0.4, "along c": 0.38}, "hole_density_of_states_mass_mₑ": 1.0, "effective_density_of_valence_states_at_300_K_per_cm3": 2.7e+19, "valence_top_at": "Γ", "distance_to_the_next_valence_band_eV": 0.0}, "structure": {"cell": {"a": 5.731, "c": 11.359}, "sites": [["Zn", "2a", 0, 0, 0], ["Zn", "2c", 0, 0.5, 0.25], ["Sn", "2b", 0, 0, 0.5], ["Si", "2d", 0, 0.5, 0.75], ["As", "8g", 0.2298, 0.2454, 0.8672]], "relaxed_in": "r²SCAN", "starting_structure": "a calculated one from the Open Quantum Materials Database"}, "ground_state": {"method": "r²SCAN", "program": "dft", "energy_above_hull_meV_per_atom": 7, "magnetic_order": "none"}, "notes_on_the_results": {"notes": ["Two bands meet at the valence top.", "The remaining notes are on the crystal's structure and ground state.", "At its size, the gap in r²SCAN is typically 20 to 40% too narrow, by our tests, and can be under half the real one."]}, "run_times": {"this_property": ["r²SCAN single point with band energies, 2 runs (8 atoms, 128 k-points): 9 s (bands at 1 k-point) and 24 s (bands at 39 k-points) on 4 vCPUs.", "r²SCAN single point with band energies, 5 runs (8 atoms, 128 k-points): from 11 s (bands at 265 k-points) to 35 s (bands at 320 k-points) on 16 vCPUs, summing to 2.1 min.", "BoltzTraP2, band interpolation and Boltzmann transport (8 atoms, 5 bands, 746 irreducible k-points): 21 s on 4 vCPUs (AMD EPYC).", "Together these used 37 vCPU-minutes."]}}